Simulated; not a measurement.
{"formula": "CaGa6Se10", "space_group": "C2", "property": "electric field gradients and quadrupole couplings", "method": {"name": "r²SCAN+rVV10", "program": "dft", "known_error": "In our tests on 74 crystals, 83 quadrupole couplings of various elements lay typically 10% from the measured ones, and within 25% four times in five, though small ones can be far off."}, "notes": ["The gradients are for atoms at rest. Vzz is the tensor's principal value of largest size. A coupling is the size of eQVzz/h, for the isotope's tabulated quadrupole moment Q (Stone, IAEA, INDC(NDS)-0833, 2021). A site's number counts its element's sites in the structure's order.", "The remaining notes are on the crystal's structure and ground state.", "The gap in r²SCAN+rVV10 is typically 20 to 30% too narrow, by our tests."], "caution": "Some of these results are doubtful; see the notes after them.", "structure": {"cell": {"a": 13.613, "b": 13.5, "c": 9.466, "beta": 89.81}, "sites": [["Ca", "4c", 0.1303, -0.0018, 0.2471], ["Ga", "4c", 0.0413, 0.3384, 0.1666], ["Ga", "4c", 0.0463, 0.8224, 0.6696], ["Ga", "4c", 0.1433, 0.1455, 0.9237], ["Ga", "4c", 0.2071, 0.759, 0.3782], ["Ga", "4c", 0.2186, 0.4728, 0.3402], ["Ga", "4c", 0.245, 0.7137, 0.7571], ["Se", "2a", 0, 0.0479, 0], ["Se", "2b", 0, 0.9483, 0.5], ["Se", "4c", 0.0616, 0.5012, 0.2455], ["Se", "4c", 0.0925, 0.7855, 0.1872], ["Se", "4c", 0.0909, 0.2124, 0.331], ["Se", "4c", 0.1249, 0.3227, 0.9306], ["Se", "4c", 0.1231, 0.675, 0.5724], ["Se", "4c", 0.1759, 0.1234, 0.6713], ["Se", "4c", 0.1793, 0.8755, 0.8247], ["Se", "4c", 0.2091, 0.4131, 0.5811], ["Se", "4c", 0.22, 0.5923, 0.9362]], "relaxed_in": "r²SCAN+rVV10", "starting_structure": "a guess, made by putting other elements into another crystal's structure, and relaxing or resizing it with learned potentials"}, "values": {"sites": {"Ca": {"Vzz_1e21_V_per_m2": -1.65, "asymmetry": 0.51, "isotope": "43Ca", "quadrupole_coupling_size_MHz": 1.63, "highest_NQR_line_MHz": 0.341}, "Ga1": {"Vzz_1e21_V_per_m2": -6.04, "asymmetry": 0.95, "Vzz_axis": "towards a neighbouring Se", "isotope": "69Ga", "quadrupole_coupling_size_MHz": 25.0, "highest_NQR_line_MHz": 14.2}, "Ga2": {"Vzz_1e21_V_per_m2": -3.13, "asymmetry": 0.79, "Vzz_axis": "towards a neighbouring Se", "isotope": "69Ga", "quadrupole_coupling_size_MHz": 13.0, "highest_NQR_line_MHz": 7.11}, "Ga3": {"Vzz_1e21_V_per_m2": -2.93, "asymmetry": 0.3, "Vzz_axis": "at 20° to its shortest bond (to Se)", "isotope": "69Ga", "quadrupole_coupling_size_MHz": 12.1, "highest_NQR_line_MHz": 6.14}, "Ga4": {"Vzz_1e21_V_per_m2": 3.83, "asymmetry": 0.37, "Vzz_axis": "at 89° to its shortest bond (to Se)", "isotope": "69Ga", "quadrupole_coupling_size_MHz": 15.8, "highest_NQR_line_MHz": 8.1}, "Ga5": {"Vzz_1e21_V_per_m2": 5.81, "asymmetry": 0.96, "Vzz_axis": "at 90° to its shortest bond (to Se)", "isotope": "69Ga", "quadrupole_coupling_size_MHz": 24.0, "highest_NQR_line_MHz": 13.7}, "Ga6": {"Vzz_1e21_V_per_m2": 4.98, "asymmetry": 0.56, "Vzz_axis": "at 86° to its shortest bond (to Se)", "isotope": "69Ga", "quadrupole_coupling_size_MHz": 20.6, "highest_NQR_line_MHz": 10.8}, "Se1": {"Vzz_1e21_V_per_m2": -21.3, "asymmetry": 0.99}, "Se2": {"Vzz_1e21_V_per_m2": -25.2, "asymmetry": 0.19}, "Se3": {"Vzz_1e21_V_per_m2": -35.6, "asymmetry": 0.25}, "Se4": {"Vzz_1e21_V_per_m2": -26.8, "asymmetry": 0.44}, "Se5": {"Vzz_1e21_V_per_m2": -29.3, "asymmetry": 0.21}, "Se6": {"Vzz_1e21_V_per_m2": -9.88, "asymmetry": 0.46}, "Se7": {"Vzz_1e21_V_per_m2": -7.91, "asymmetry": 0.09}, "Se8": {"Vzz_1e21_V_per_m2": -16.9, "asymmetry": 0.13}, "Se9": {"Vzz_1e21_V_per_m2": -8.45, "asymmetry": 0.43}, "Se10": {"Vzz_1e21_V_per_m2": -27.9, "asymmetry": 0.7}, "Se11": {"Vzz_1e21_V_per_m2": -26.5, "asymmetry": 0.38}}}, "ground_state": {"method": "r²SCAN+rVV10", "program": "dft", "energy_above_hull_meV_per_atom": 8, "magnetic_order": "none"}, "notes_on_the_results": {"notes": ["By Löwdin's projections, Ga1's p orbital along the axis of Vzz holds 0.60 electrons, and the two across it 0.55 each on average; Ga5's p orbital along the axis of Vzz holds 0.52 electrons, and the two across it 0.60 each on average; Ga6's p orbital along the axis of Vzz holds 0.55 electrons, and the two across it 0.60 each on average. These counts move charge from anions to cations, so they compare only between sites with like neighbours, and to about 0.03 electron. In our tests an imbalance of under 0.2 electron followed the gradient poorly.", "Where the asymmetry is near 1, Vzz's sign and axis say little."]}, "run_times": {"this_property": ["r²SCAN+rVV10 single point with electric field gradients (34 atoms, 48 k-points): 75 s on 16 vCPUs (Intel Xeon).", "r²SCAN+rVV10 single point (34 atoms, 48 k-points): 2.0 min on 16 vCPUs (Intel Xeon).", "Together these used 51 vCPU-minutes."]}}